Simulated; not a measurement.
{"formula": "FeCrF5", "space_group": "P-1", "property": "band gap and magnetic moments under pressure", "method": {"name": "r²SCAN+U (U = 2.5 eV on Fe and 1 eV on Cr), from cells of slightly less and more volume with the shape and atoms relaxed, at 0 K", "program": "dft", "known_error": "In our tests of r²SCAN on nine mostly stiff crystals without moments, the gap's dE/d ln V was on average 1.0 eV from the measured one and its dE/dP 7 meV per GPa, though a soft crystal's error per GPa can be many times that, and those tests say nothing of a magnet's slopes."}, "notes": ["The remaining notes are on the crystal's structure and ground state.", "In our tests on five chlorides and bromides, the gap in r²SCAN with a U was up to 1.5 eV too narrow. We have tested no fluoride, whose gap may be several eV too narrow.", "r²SCAN+U can choose the wrong magnetic order, or give one to a crystal that really has none.", "With a U, an order of the d orbitals can distort a crystal far more than it really does."], "caution": "Some of these results are doubtful; see the notes after them.", "values": {"gap_slope_with_pressure_meV_per_GPa": null, "gap_slope_with_log_volume_eV": null, "least_direct_gap_slope_with_log_volume_eV": null, "log_moment_slope_with_log_volume": null, "hydrostatic_bulk_modulus_GPa": null}, "structure": {"cell": {"a": 5.189, "b": 5.349, "c": 7.392, "alpha": 98.69, "beta": 110.15, "gamma": 106.46}, "sites": [["Fe", "2i", 0.2485, 0.4995, 0.7466], ["Cr", "1a", 0, 0, 0], ["Cr", "1f", 0.5, 0, 0.5], ["F", "2i", 0.1392, 0.7861, 0.8544], ["F", "2i", 0.2178, 0.6739, 0.4923], ["F", "2i", 0.2569, 0.9603, 0.2343], ["F", "2i", 0.2987, 0.3234, 0.0164], ["F", "2i", 0.3128, 0.2063, 0.6038]], "relaxed_in": "r²SCAN+U (U = 2.5 eV on Fe and 1 eV on Cr)", "starting_structure": "a calculated one from the Alexandria database"}, "ground_state": {"method": "r²SCAN+U", "program": "dft", "energy_above_hull_meV_per_atom": 33, "band_gap_eV": 2.47, "magnetic_order": "ferrimagnetic"}, "notes_on_the_results": {"notes": ["Under pressure the structure rearranges, with atoms moving by up to 0.16 Å, so the numbers that follow may be far off, and don't count as results. With 2% less and more volume (steps of 0.02 in ln V), and the shape and atoms relaxed, in the same magnetic order, the pressure changes by +0.84 and −0.68 GPa, which is a bulk modulus of 38.1 GPa. Each 1% of volume changes a by 0.61%, b by 0.12% and c by 0.48%, and the angles too. The r²SCAN+U gap changes by +26 meV when squeezed and by −51 meV when stretched. Those make no single slope. The squeezed side alone gives a dE/d ln V of −1.31 eV and the stretched side −2.57, and neither counts as a result. The least direct gap changes by +36 meV when squeezed and by −67 meV when stretched. Those make no single slope. The squeezed side alone gives a dE/d ln V of −1.80 eV and the stretched side −3.34, and neither counts as a result. The integral of the spin density's size, which is 0.99 μB per atom, changes by −0.03% when squeezed and by +0.04% when stretched, so d ln m/d ln V is 0.02. The net moment doesn't change.", "Its elastic constants didn't settle whether the structure is mechanically stable, and these results are for it with its symmetry kept.", "The remaining notes are on the crystal's structure and ground state.", "The crystal's relaxation moved far from the starting structure.", "The crystal's relaxation began in space group C2/c with 14 atoms in the primitive cell, and didn't keep that symmetry."]}, "run_times": {"this_property": ["r²SCAN+U relaxation in a fixed cell, 11 runs (14 atoms, 245 k-points, spin-polarised): from 23 s (1 step) to 2.1 min (7 steps) on 16 vCPUs (AMD EPYC), summing to 16 min.", "r²SCAN+U single point with band energies, 3 runs (14 atoms, 245 k-points, spin-polarised): from 30 s (bands at 95 k-points) to 32 s (bands at 112 k-points) on 16 vCPUs (AMD EPYC), summing to 93 s.", "Together these used 4.7 vCPU-hours."]}}